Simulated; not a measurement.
{"series": "Exchange of Et in GeEt4 with a co-reactant, in the gas", "what_changes": "the co-reactant", "about": "These values are gathered from the members' own records, and the series may have further members that aren't given here. A pair of members is compared in the methods that have both. The methods disagree on it if two put it in opposite orders, each by more than any stated margin, and it's otherwise too close to tell if one is within that margin. Signs are counted likewise. A percentage is null where the mean size is within the margin. Agreement between methods doesn't show that they're right.", "quantities": [{"quantity": "the reaction's enthalpy at 298 K, in kJ/mol", "methods_and_checks": ["Single points, in Gaussian bases, on PBE0-D3(BJ) structures, with shared vibrational and spin–orbit terms. CCSD(T) is in a triple-zeta basis, with MP2's correction to quadruple zeta. A member may never have been made. The check that follows covers only the members that are marked as within it. On 30 measured exchange enthalpies (nearly all the mean, per ligand, of replacing all of a centre's halides, methyls or hydrides with HF or water), ωB97M-V is off by a mean of 5 kJ/mol (11%), and passes the marks that were set beforehand."], "members": [{"member": "HF, which leaves F on the centre and gives H–Et", "note": "It's within the check.", "ωB97M-V": -96.7, "PBE0-D3(BJ)": -91.0, "r²SCAN-D4": -104.7, "ωB97M(2)": -96.3, "CCSD(T)": -88.1}, {"member": "NH3, which leaves NH2 on the centre and gives H–Et", "ωB97M-V": -23.5, "PBE0-D3(BJ)": -21.6, "r²SCAN-D4": -26.4, "ωB97M(2)": -24.7, "CCSD(T)": -22.7}, {"member": "H2O, which leaves OH on the centre and gives H–Et", "ωB97M-V": -52.0, "PBE0-D3(BJ)": -48.0, "r²SCAN-D4": -58.1, "ωB97M(2)": -53.6, "CCSD(T)": -49.1}, {"member": "H2S, which leaves SH on the centre and gives H–Et", "ωB97M-V": -72.5, "PBE0-D3(BJ)": -77.7, "r²SCAN-D4": -78.8, "ωB97M(2)": -74.0, "CCSD(T)": -70.7}], "agreement": {"margin": 4.0, "all methods": {"on_each_member's_sign": {"agree": 4, "disagree": 0}, "on_each_pair's_order": {"agree": 6, "disagree": 0}}, "PBE0-D3(BJ) against ωB97M-V": {"on_each_member's_sign": {"agree": 4, "disagree": 0}, "on_each_pair's_order": {"agree": 6, "disagree": 0}, "mean_difference": 1.6, "mean_absolute_difference_as_percent_of_the_mean_size": 6.9, "mean_absolute_difference_in_changes_between_members_as_percent_of_their_mean_size": 14.5}, "r²SCAN-D4 against ωB97M-V": {"on_each_member's_sign": {"agree": 4, "disagree": 0}, "on_each_pair's_order": {"agree": 6, "disagree": 0}, "mean_difference": -5.82, "mean_absolute_difference_as_percent_of_the_mean_size": 9.5, "mean_absolute_difference_in_changes_between_members_as_percent_of_their_mean_size": 6.5}, "ωB97M(2) against ωB97M-V": {"on_each_member's_sign": {"agree": 4, "disagree": 0}, "on_each_pair's_order": {"agree": 6, "disagree": 0}, "mean_difference": -0.975, "mean_absolute_difference_as_percent_of_the_mean_size": 1.9, "mean_absolute_difference_in_changes_between_members_as_percent_of_their_mean_size": 2.6}, "CCSD(T) against ωB97M-V": {"on_each_member's_sign": {"agree": 4, "disagree": 0}, "on_each_pair's_order": {"agree": 6, "disagree": 0}, "mean_difference": 3.53, "mean_absolute_difference_as_percent_of_the_mean_size": 5.8, "mean_absolute_difference_in_changes_between_members_as_percent_of_their_mean_size": 10.2}}}, {"quantity": "the saddle point's enthalpy over the separate reactants at 298 K, in kJ/mol", "methods_and_checks": ["Single points, in Gaussian bases, on PBE0-D3(BJ) structures, with shared vibrational and spin–orbit terms. CCSD(T) is in a triple-zeta basis, with MP2's correction to quadruple zeta. A member may never have been made. The check that follows covers only the members that are marked as within it. A check on 9 measured activation energies (of β-hydride elimination from alkyls of B, Al and Ga, and of the decay of SiH4, Si2H6 and GeH4) missed its marks, as only 5 gave a saddle in PBE0. With ωB97M-V added for such saddles, 9 of the same cases give one, and ωB97M-V is off by a mean of 10 kJ/mol (6.3%), and most on Si2H6, whose saddle lies under its products. Its changes between like molecules are 83% off, and too few are clear for a verdict. Any complex of the two reactants isn't calculated here. Where a Lewis acid meets a base such as NH3 or H2O, the barrier from their complex can be higher by 100 kJ/mol or more."], "members": [{"member": "HF, which leaves F on the centre and gives H–Et", "ωB97M-V": 140.3, "PBE0-D3(BJ)": 136.3, "r²SCAN-D4": 121.0, "ωB97M(2)": 148.0, "CCSD(T)": 157.6}, {"member": "NH3, which leaves NH2 on the centre and gives H–Et", "ωB97M-V": 232.0, "PBE0-D3(BJ)": 220.9, "r²SCAN-D4": 217.2, "ωB97M(2)": 237.5, "CCSD(T)": 238.7}, {"member": "H2O, which leaves OH on the centre and gives H–Et", "ωB97M-V": 207.6, "PBE0-D3(BJ)": 199.7, "r²SCAN-D4": 186.9, "ωB97M(2)": 214.0, "CCSD(T)": 218.7}, {"member": "H2S, which leaves SH on the centre and gives H–Et", "ωB97M-V": 191.5, "PBE0-D3(BJ)": 177.1, "r²SCAN-D4": 174.2, "ωB97M(2)": 197.8, "CCSD(T)": 199.4}], "agreement": {"margin": 4.0, "all methods": {"on_each_member's_sign": {"agree": 4, "disagree": 0}, "on_each_pair's_order": {"agree": 6, "disagree": 0}}, "PBE0-D3(BJ) against ωB97M-V": {"on_each_member's_sign": {"agree": 4, "disagree": 0}, "on_each_pair's_order": {"agree": 6, "disagree": 0}, "mean_difference": -9.35, "mean_absolute_difference_as_percent_of_the_mean_size": 4.8, "mean_absolute_difference_in_changes_between_members_as_percent_of_their_mean_size": 11.8}, "r²SCAN-D4 against ωB97M-V": {"on_each_member's_sign": {"agree": 4, "disagree": 0}, "on_each_pair's_order": {"agree": 6, "disagree": 0}, "mean_difference": -18.0, "mean_absolute_difference_as_percent_of_the_mean_size": 9.3, "mean_absolute_difference_in_changes_between_members_as_percent_of_their_mean_size": 6.8}, "ωB97M(2) against ωB97M-V": {"on_each_member's_sign": {"agree": 4, "disagree": 0}, "on_each_pair's_order": {"agree": 6, "disagree": 0}, "mean_difference": 6.48, "mean_absolute_difference_as_percent_of_the_mean_size": 3.4, "mean_absolute_difference_in_changes_between_members_as_percent_of_their_mean_size": 2.3}, "CCSD(T) against ωB97M-V": {"on_each_member's_sign": {"agree": 4, "disagree": 0}, "on_each_pair's_order": {"agree": 6, "disagree": 0}, "mean_difference": 10.7, "mean_absolute_difference_as_percent_of_the_mean_size": 5.6, "mean_absolute_difference_in_changes_between_members_as_percent_of_their_mean_size": 12.0}}}]}